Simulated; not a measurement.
{"formula": "BeSnSb2", "space_group": "I-42d", "property": "surface energy and band edges", "of": {"face": "(0 0 1)", "terminations": ["2 Sb, with BeSn at 1.52 Å beneath it as cut", "BeSn, with 2 Sb at 1.52 Å beneath it as cut"]}, "method": {"name": "r²SCAN+rVV10 on a slab", "program": "dft"}, "notes": ["The cut breaks 5.5 Be–Sb (2.46 Å) and 5.5 Sn–Sb (2.82 Å) bonds per nm², for the two new faces together.", "The slab's two sides differ, so its energy and stress are their means, and any pair of numbers is in the order of the terminations.", "The slab is bare and stoichiometric. A learned potential (PET-OMat) chose its cut.", "The values leave out spin–orbit coupling.", "The remaining notes are on the crystal's structure and ground state.", "With spin–orbit coupling a gap in r²SCAN+rVV10 is usually too narrow, so it needn't be nearer the real one than the gap without."], "caution": "Some of these results are doubtful; see the notes after them.", "values": {"mean_surface_energy_J_per_m2": null, "ionisation_energy_eV": null, "electron_affinity_eV": null}, "structure": {"cell": {"a": 6.054, "c": 12.141}, "sites": [["Be", "4a", 0, 0, 0], ["Sn", "4b", 0, 0, 0.5], ["Sb", "8d", 0.1978, 0.25, 0.125]], "relaxed_in": "r²SCAN+rVV10", "starting_structure": "a calculated one, made by putting other elements into a structure from the Materials Project or the Crystallography Open Database and relaxing it with the learned potential PET-OMat", "slab": {"atoms": 64, "thickness_A": 24.3, "surface_cell": {"a": 8.56, "b": 8.56, "gamma": 90.0}}}, "ground_state": {"method": "r²SCAN+rVV10", "program": "dft", "energy_above_hull_meV_per_atom": 0, "magnetic_order": "none"}, "notes_on_the_results": {"notes": ["As cut, the slab seems to have an electric field inside, from a polar cut or from charge that passes between its sides, and it wasn't relaxed. Another termination of this face needn't have one. Such a field tilts a slab's levels, and makes its energy depend on its thickness. So its figures are unreliable, and none is given as a value.", "The remaining notes are on the crystal's structure and ground state.", "In r²SCAN+rVV10, a gap as narrow as this crystal's is often half the real one, or less."], "on_the_method": {"known_error": "None applies, since it gives no value."}}, "run_times": {"this_property": ["The learned potential PET-OMat, first guess at the structure, which DFT may not use (8 atoms): 11 s on 4 vCPUs (AMD EPYC).", "The learned potential PET-OMat, screening and relaxations of candidate slabs, 4 runs (at most 128 atoms): from 49 s (1 face) to 3.6 min (13 faces) on 16 vCPUs, summing to 6.6 min.", "r²SCAN+rVV10 single point, 32 runs: from 15 s (16 atoms, 90 k-points) to 3.6 min (64 atoms, 40 k-points, cell with vacuum) on 16 vCPUs, summing to 37 min.", "r²SCAN+rVV10 single point, 4 runs: from 9 s (8 atoms, 128 k-points) to 38 s (16 atoms, 105 k-points) on 4 vCPUs (AMD EPYC), summing to 93 s.", "r²SCAN+rVV10 relaxation in a fixed cell, 13 runs (cell with vacuum): from 23 s (24 atoms, 9 k-points, 4 steps) to 3.6 min (64 atoms, 20 k-points, 5 steps) on 16 vCPUs, summing to 23 min.", "r²SCAN+rVV10 single point with band energies, 5 runs (cell with vacuum): from 61 s (40 atoms, 16 k-points, bands at 20 k-points) to 3.0 min (64 atoms, 15 k-points, bands at 14 k-points) on 16 vCPUs (AMD EPYC), summing to 10 min.", "r²SCAN+rVV10 single point with band energies (8 atoms, 75 k-points, bands at 1 k-point): 5 s on 4 vCPUs (AMD EPYC).", "HSE06 single point with band energies, 2 runs (8 atoms, 75 k-points): 20 s (bands at 2 k-points) and 21 s (bands at 3 k-points) on 16 vCPUs (AMD EPYC).", "HSE06 single point, 4 runs (cell with vacuum): from 5.3 min (24 atoms, 9 k-points) to 55 min (48 atoms, 6 k-points) on 16 vCPUs (AMD EPYC), summing to 2.4 h.", "HSE06 single point, 2 runs (48 atoms, 6 k-points, cell with vacuum): 36 to 37 min each on 32 vCPUs (AMD EPYC).", "Together these used 98 vCPU-hours.", "These runs were for 8 cuts of its faces together."]}}